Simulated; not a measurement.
{"series": "SH on the dangling bonds in a stack of Al₂O₃ on In₀.₅Ga₀.₅As(110)", "what_changes": "the site", "about": "These values are gathered from the members' own records, and the series may have further members that aren't given here. A pair of members is compared in the methods that have both. The methods disagree on it if two put it in opposite orders, each by more than any stated margin, and it's otherwise too close to tell if one is within that margin. Signs are counted likewise. A percentage is null where the mean size is within the margin. Agreement between methods doesn't show that they're right.", "quantities": [{"quantity": "the binding energy against the free atoms or radicals, in eV, with the Fermi level at mid-gap in In₀.₅Ga₀.₅As", "methods_and_checks": ["Plane-wave PAW DFT, with waves that fade out about a cutoff of 510 eV and end at 561, the one k-point (¼, ¼, ¼) and 0.01 eV of Gaussian smearing. The meta-GGA r²SCAN and the screened hybrid HSE06 each relaxed all the atoms, at a fixed lattice. The learned potential PET-MAD proposed the forms. Each defect is in its lowest held charge, and a group such as OH is whole unless a note says otherwise. A layer's band edges are calculated apart, in the same functional on a k-mesh, and lined up by the potential at its inner atoms. They are the bulk material's, and lack a thin layer's confinement, though a monolayer's are those of the lone sheet. A crystal's have r²SCAN's shift from spin–orbit coupling, which nothing else has, and a glass's lie in the tails of its bands. Against 10 measured activation energies of H₂'s reaction with dangling bonds and of the H's loss, with zero-point terms, HSE06 was 0.35 eV off on average (16% of their size). That missed our marks, but beat predicting no change between like cases. The others' mean misses were: HISS 0.36 eV (17%), r²SCAN 0.39 eV (18%). At the Si and Ge of a channel, its barriers counted from H₂ in the gas were on average 0.33 eV too low (21%), and its energies to free an H atom 0.48 eV too high (18%). Some of the measured barriers count from H₂ dissolved in the oxide, which could move that first error by 0.1 eV (6%) either way. Those are all in Si, SiGe, SiC or SiO₂, and no other material's, passivant's or step's energy was checked. r²SCAN's anharmonic X–H stretches were on average 2.6% from 12 measured ones, some of them on free surfaces. That failed our check, as it did no better between like cases than predicting no change. Against 10 measured levels of dangling bonds at Si and SiC under SiO₂, HSE06 was 0.58 eV off on average (28% of the gap). That failed our check, as it did no better between like cases than predicting no change. On Si its +1/0 levels were on average 0.31 eV too low (28%), and its 0/−1 levels 0.13 eV too high (12%). On SiC those of a C adatom over a second-layer C, which may not be the measured centre, were 2.01 eV too high (62%). Against 46 measured levels of main-group defects in bulk crystals, placed in the middle of such stacks' channels, HSE06 gave a value for 43, and was 0.13 eV off on average (7% of the gap). That missed our marks, but beat predicting no change between like cases. Against 24 measured levels of transition metals placed likewise, HSE06 was 0.18 eV off on average (13% of the gap). That passed our check. Against 9 measured levels in insulators, which are less surely assigned, HSE06 gave a value for 7, and was 0.54 eV off on average (8% of the insulator's calculated gap), mostly too low. That missed our marks, but beat predicting no change between like cases. Against 36 measured valence offsets at insulators, HSE06 was 0.73 eV off on average (36% of their size), mostly too low. That missed our marks, but beat predicting no change between like cases. HSE06's isotropic hyperfine couplings were a median of 22% from 9 measured ones. That missed our marks, but beat predicting no change between like cases. For Al₂O₃ on In₀.₅Ga₀.₅As(110), the HSE06 barrier for holes from In₀.₅Ga₀.₅As into amorphous Al₂O₃, as a mean over its interfaces, is 1.04 eV (39%) over one laboratory's measurement. For Al₂O₃ on In₀.₅Ga₀.₅As(110), the HSE06 barrier for electrons from the valence edge of In₀.₅Ga₀.₅As into amorphous Al₂O₃, as a mean over its interfaces, is 1.63 eV (48%) under the median of 2 laboratories' measurements. On Al₂O₃ on In₀.₅Ga₀.₅As(110): Its faces' As was allowed to bond to the film's metal but not to O, which sets a large dipole. Six As and two Ga atoms there are threefold. In HSE06 the film's bands, and probably its defects' levels with them, lie 1.5 eV lower against the channel than on a cation-terminated (001) face, and the barrier for electrons is 1.2 eV in place of 2.8. Measured barriers are nearer the latter."], "members": [{"member": "a dangling bond on As, backed by two Ga and one In, at H112, 0.6 Å into the In₀.₅Ga₀.₅As from interface 1, the upper (110) face of In₀.₅Ga₀.₅As under Al₂O₃", "note": "At mid-gap HSE06 has the charge −1 when bare, and 0 with the passivant. The stack was built round an H atom at this site, so a larger passivant may have less room than one that was there as the insulator grew. In HSE06 the passivant isn't only a cap, as it also bonds to other atoms: in charge +1 and 0, Al250. Such a charge's energies aren't those of one bond. In HSE06's charge −1 the passivant has left the defect's own atoms, and bonds to Al173 and Al250. In HSE06's charge −2 the passivant has left the defect's own atoms, and bonds to Al173 and Al250. Bare: In HSE06's charge 0 and −1 every held start rebonded, so that the defect left the site at which it was made, or spread into the glass. With the passivant: In HSE06's charge −1 and −2 every held start rebonded, so that the defect left the site at which it was made, or spread into the glass. A level to a charge that stayed includes that rearrangement, which needn't be undone when the carrier returns. ", "HSE06": 1.09, "HISS": 1.09, "r²SCAN": 1.17}, {"member": "a dangling bond on Ga, backed by three As, at H118, 0.8 Å into the In₀.₅Ga₀.₅As from interface 2, the lower (110) face of In₀.₅Ga₀.₅As under Al₂O₃", "note": "At mid-gap HSE06 has the charge +1 when bare, and 0 with the passivant. The stack was built round an H atom at this site, so a larger passivant may have less room than one that was there as the insulator grew. ", "HSE06": 2.95, "HISS": 2.99, "r²SCAN": 3.24}], "agreement": {"margin": 0.05, "all methods": {"on_each_member's_sign": {"agree": 2, "disagree": 0}, "on_each_pair's_order": {"agree": 1, "disagree": 0}}, "HISS against HSE06": {"on_each_member's_sign": {"agree": 2, "disagree": 0}, "on_each_pair's_order": {"agree": 1, "disagree": 0}, "mean_difference": 0.02, "mean_absolute_difference_as_percent_of_the_mean_size": 1.0, "mean_absolute_difference_in_changes_between_members_as_percent_of_their_mean_size": 2.2}, "r²SCAN against HSE06": {"on_each_member's_sign": {"agree": 2, "disagree": 0}, "on_each_pair's_order": {"agree": 1, "disagree": 0}, "mean_difference": 0.185, "mean_absolute_difference_as_percent_of_the_mean_size": 9.2, "mean_absolute_difference_in_changes_between_members_as_percent_of_their_mean_size": 11.3}}}, {"quantity": "the energy that passivation takes up, in eV, with atoms exchanged with their elements and the Fermi level at mid-gap in In₀.₅Ga₀.₅As", "methods_and_checks": ["Plane-wave PAW DFT, with waves that fade out about a cutoff of 510 eV and end at 561, the one k-point (¼, ¼, ¼) and 0.01 eV of Gaussian smearing. The meta-GGA r²SCAN and the screened hybrid HSE06 each relaxed all the atoms, at a fixed lattice. The learned potential PET-MAD proposed the forms. Each defect is in its lowest held charge, and a group such as OH is whole unless a note says otherwise. A layer's band edges are calculated apart, in the same functional on a k-mesh, and lined up by the potential at its inner atoms. They are the bulk material's, and lack a thin layer's confinement, though a monolayer's are those of the lone sheet. A crystal's have r²SCAN's shift from spin–orbit coupling, which nothing else has, and a glass's lie in the tails of its bands. Against 10 measured activation energies of H₂'s reaction with dangling bonds and of the H's loss, with zero-point terms, HSE06 was 0.35 eV off on average (16% of their size). That missed our marks, but beat predicting no change between like cases. The others' mean misses were: HISS 0.36 eV (17%), r²SCAN 0.39 eV (18%). At the Si and Ge of a channel, its barriers counted from H₂ in the gas were on average 0.33 eV too low (21%), and its energies to free an H atom 0.48 eV too high (18%). Some of the measured barriers count from H₂ dissolved in the oxide, which could move that first error by 0.1 eV (6%) either way. Those are all in Si, SiGe, SiC or SiO₂, and no other material's, passivant's or step's energy was checked. r²SCAN's anharmonic X–H stretches were on average 2.6% from 12 measured ones, some of them on free surfaces. That failed our check, as it did no better between like cases than predicting no change. Against 10 measured levels of dangling bonds at Si and SiC under SiO₂, HSE06 was 0.58 eV off on average (28% of the gap). That failed our check, as it did no better between like cases than predicting no change. On Si its +1/0 levels were on average 0.31 eV too low (28%), and its 0/−1 levels 0.13 eV too high (12%). On SiC those of a C adatom over a second-layer C, which may not be the measured centre, were 2.01 eV too high (62%). Against 46 measured levels of main-group defects in bulk crystals, placed in the middle of such stacks' channels, HSE06 gave a value for 43, and was 0.13 eV off on average (7% of the gap). That missed our marks, but beat predicting no change between like cases. Against 24 measured levels of transition metals placed likewise, HSE06 was 0.18 eV off on average (13% of the gap). That passed our check. Against 9 measured levels in insulators, which are less surely assigned, HSE06 gave a value for 7, and was 0.54 eV off on average (8% of the insulator's calculated gap), mostly too low. That missed our marks, but beat predicting no change between like cases. Against 36 measured valence offsets at insulators, HSE06 was 0.73 eV off on average (36% of their size), mostly too low. That missed our marks, but beat predicting no change between like cases. HSE06's isotropic hyperfine couplings were a median of 22% from 9 measured ones. That missed our marks, but beat predicting no change between like cases. For Al₂O₃ on In₀.₅Ga₀.₅As(110), the HSE06 barrier for holes from In₀.₅Ga₀.₅As into amorphous Al₂O₃, as a mean over its interfaces, is 1.04 eV (39%) over one laboratory's measurement. For Al₂O₃ on In₀.₅Ga₀.₅As(110), the HSE06 barrier for electrons from the valence edge of In₀.₅Ga₀.₅As into amorphous Al₂O₃, as a mean over its interfaces, is 1.63 eV (48%) under the median of 2 laboratories' measurements. On Al₂O₃ on In₀.₅Ga₀.₅As(110): Its faces' As was allowed to bond to the film's metal but not to O, which sets a large dipole. Six As and two Ga atoms there are threefold. In HSE06 the film's bands, and probably its defects' levels with them, lie 1.5 eV lower against the channel than on a cation-terminated (001) face, and the barrier for electrons is 1.2 eV in place of 2.8. Measured barriers are nearer the latter."], "members": [{"member": "a dangling bond on As, backed by two Ga and one In, at H112, 0.6 Å into the In₀.₅Ga₀.₅As from interface 1, the upper (110) face of In₀.₅Ga₀.₅As under Al₂O₃", "note": "At mid-gap HSE06 has the charge −1 when bare, and 0 with the passivant. The stack was built round an H atom at this site, so a larger passivant may have less room than one that was there as the insulator grew. In HSE06 the passivant isn't only a cap, as it also bonds to other atoms: in charge +1 and 0, Al250. Such a charge's energies aren't those of one bond. In HSE06's charge −1 the passivant has left the defect's own atoms, and bonds to Al173 and Al250. In HSE06's charge −2 the passivant has left the defect's own atoms, and bonds to Al173 and Al250. Bare: In HSE06's charge 0 and −1 every held start rebonded, so that the defect left the site at which it was made, or spread into the glass. With the passivant: In HSE06's charge −1 and −2 every held start rebonded, so that the defect left the site at which it was made, or spread into the glass. A level to a charge that stayed includes that rearrangement, which needn't be undone when the carrier returns. ", "HSE06": 0.25, "HISS": 0.14, "r²SCAN": 0.27}, {"member": "a dangling bond on Ga, backed by three As, at H118, 0.8 Å into the In₀.₅Ga₀.₅As from interface 2, the lower (110) face of In₀.₅Ga₀.₅As under Al₂O₃", "note": "At mid-gap HSE06 has the charge +1 when bare, and 0 with the passivant. The stack was built round an H atom at this site, so a larger passivant may have less room than one that was there as the insulator grew. ", "HSE06": -1.61, "HISS": -1.75, "r²SCAN": -1.8}], "agreement": {"margin": 0.05, "all methods": {"on_each_member's_sign": {"agree": 2, "disagree": 0}, "on_each_pair's_order": {"agree": 1, "disagree": 0}}, "HISS against HSE06": {"on_each_member's_sign": {"agree": 2, "disagree": 0}, "on_each_pair's_order": {"agree": 1, "disagree": 0}, "mean_difference": -0.125, "mean_absolute_difference_as_percent_of_the_mean_size": 13.4, "mean_absolute_difference_in_changes_between_members_as_percent_of_their_mean_size": 1.6}, "r²SCAN against HSE06": {"on_each_member's_sign": {"agree": 2, "disagree": 0}, "on_each_pair's_order": {"agree": 1, "disagree": 0}, "mean_difference": -0.085, "mean_absolute_difference_as_percent_of_the_mean_size": 11.3, "mean_absolute_difference_in_changes_between_members_as_percent_of_their_mean_size": 11.3}}}]}